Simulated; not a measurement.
{"material": "amorphous SiO₂/largely crystalline HfO₂ with an oxide layer of 50% Ce and 50% Po", "family": "dipole layers between amorphous silica and largely crystalline hafnia", "design": {"dopant": "Ce", "codopant": "Po", "share": 50}, "added_cations_1e14_per_cm2": {"Ce": 3.63, "Po": 3.63}, "method": "Learned potentials made this structure. NEP89 quenched the two films, and PET-MAD relaxed them, and then, with every mass set to 25 u, melted the middle of the stack at 5000 K, held it at 3200 K for 4.5 ps, cooled it to 1400 K in 9 ps and then to 100 K, and relaxed it. r²SCAN at 500 eV (PAW, Γ point, dipole correction) then relaxed it for up to 12 steps, towards 0.12 eV/Å. Atoms tagged 0 stayed where the potentials put them, and those tagged 2 moved as one body. The undoped stacks' and crystalline oxides' values were calculated beforehand in the DFT code, with the same PAW files. A threshold shift is the vacuum step of a blank, which is the same stack with a layer of HfO₂, less this stack's.", "check_against_measurements": "This method missed its check: for six elements, differences between mean shifts were 0.32 V off, where 0.25 was allowed and predicting no change gives 0.44. That supports a large change's direction, and not its size. The other quantities are unchecked. No measured shift was compared for Ce. No measured shift was compared for Po.", "limits": "There is no silicon channel, gate metal or fixed charge, and the layer was put at the interface by hand. The potentials have no explicit long-range electrostatics. PET-MAD's energies favour large dipoles more than r²SCAN's do, so it probably exaggerates differences between layers. The slab's free faces can set its gap. The melt's height is fixed by an assumed volume for each oxide, which the added thickness mostly repeats.", "note": "This is one small glass. Its step scatters from glass to glass by 0.6 to 1.2 V, depending on the layer, so only the mean of many is a prediction. A state's shares are as the DFT code divides it among the atoms, and another division would give other shares.", "zero_of_the_shifts": "The blank only adds HfO₂ to HfO₂, which should shift nothing, yet its vacuum step lies 0.26 ± 0.05 V from that of the stack with no layer, for an unknown cause. So the zero of these shifts is unsure by about that much, and those from the blank were mostly more negative than the measured ones.", "threshold_shift_of_all_cells_V": {"mean": -0.741, "standard_error": 0.06, "cells": 122, "mean_from_the_stack_with_no_layer": -0.474}, "r2SCAN": {"vacuum_step_hafnia_less_silica_eV": -1.326, "slab_gap_eV": 1.455, "highest_filled_state_shares": {"O": 0.87, "Si": 0.0, "Hf": 0.03, "Ce": 0.02, "Po": 0.08}, "lowest_empty_state_shares": {"O": 0.04, "Si": 0.0, "Hf": 0.0, "Ce": 0.96, "Po": 0.0}, "threshold_shift_V": 0.097, "largest_force_left_eV_per_angstrom": 0.175, "dopants": {"Ce": {"effective_coordination_number": 4.93, "oxygen_bond_angstrom": 2.231, "share_of_its_oxygens_on_Si": 0.33, "share_of_its_oxygens_on_Hf": 0.56}, "Po": {"effective_coordination_number": 3.88, "oxygen_bond_angstrom": 2.097, "share_of_its_oxygens_on_Si": 0.2, "share_of_its_oxygens_on_Hf": 0.6}}, "Si_O_Si_bridges": 43, "oxygens_on_one_Si": 10, "O_O_bonds": 0}, "structure_from_the_learned_potentials": {"cell_angstrom": [10.5, 10.5, 30.0], "elements": "O Si O O Si Si O O O O O Si O Si O Si O O Si O O O O Si Si O Si O Si O Si O O O Si Si O O Si O O O Si O Si O Si Si Si O O O Si Si O O O Si O O O O O O O Si O O O O O O O O O Hf Hf O O O O O O O O Hf O O O O O O O Hf O O O O O O Hf Hf O O O O Hf O Hf Hf O O O Hf Hf O O O O Hf O O O Hf O Hf O O O Hf Hf Hf O Hf O Hf O Hf Hf Hf Hf O O Hf O O Ce O Ce Po Ce O O O Po O O Po O O O O O O Ce O Po O", "tags": "100000110010011000101101101111001010101110010001001100001110001000001010212211122222122112221212211112211111122111121221112122222222221111221111111111111111111111111111", "positions_angstrom": [[8.33, 9.323, 9.845], [5.124, 1.172, 6.449], [5.323, 3.706, 8.787], [8.865, 1.651, 6.152], [7.66, 2.62, 6.671], [10.136, 1.412, 7.122], [0.336, 0.123, 18.789], [3.554, 0.41, 10.773], [8.237, 4.099, 6.418], [4.528, 6.225, 8.793], [9.952, 9.429, 11.895], [8.641, 9.618, 8.279], [7.549, 8.554, 5.427], [3.417, 1.14, 12.238], [2.763, 2.608, 11.993], [0.167, 6.698, 8.813], [8.772, 8.165, 7.577], [3.753, 8.69, 9.254], [2.834, 9.957, 9.668], [9.89, 0.076, 8.001], [8.786, 3.198, 10.389], [4.891, 1.173, 12.996], [0.75, 8.021, 8.017], [0.566, 8.406, 11.278], [9.686, 0.524, 11.979], [2.434, 0.303, 8.313], [7.366, 8.39, 10.821], [8.052, 7.121, 11.583], [2.233, 3.904, 11.193], [3.337, 4.304, 10.134], [5.025, 7.752, 8.838], [9.002, 6.321, 5.609], [6.291, 2.079, 10.547], [10.246, 2.674, 8.151], [9.041, 0.614, 14.929], [6.013, 2.256, 8.984], [9.976, 0.904, 13.566], [3.163, 4.462, 7.39], [10.21, 2.647, 9.85], [2.017, 5.19, 12.106], [6.578, 9.261, 11.933], [3.552, 1.296, 6.069], [1.809, 5.321, 7.088], [2.453, 0.336, 13.263], [9.44, 5.14, 6.637], [1.423, 5.681, 8.64], [2.34, 0.419, 6.703], [1.454, 6.208, 13.221], [8.935, 7.883, 5.968], [7.305, 10.165, 7.554], [1.551, 9.315, 10.399], [8.172, 1.084, 11.863], [4.047, 4.688, 8.782], [1.264, 8.144, 6.468], [5.156, 1.198, 8.087], [0.493, 4.634, 6.367], [6.229, 7.791, 9.863], [7.64, 2.538, 11.358], [10.469, 1.254, 10.726], [9.471, 5.82, 8.114], [0.996, 1.225, 6.297], [10.416, 8.448, 5.564], [7.044, 7.462, 14.259], [2.024, 6.709, 6.221], [6.22, 2.295, 5.959], [6.49, 9.203, 6.506], [7.465, 2.416, 8.275], [5.609, 8.139, 7.362], [10.434, 7.224, 10.316], [2.268, 9.375, 6.18], [0.864, 3.609, 10.389], [5.518, 10.246, 5.772], [4.39, 5.112, 24.523], [0.549, 3.404, 18.918], [6.875, 10.361, 22.755], [8.35, 3.362, 24.142], [9.633, 6.907, 20.4], [8.557, 8.425, 19.582], [7.856, 0.366, 20.007], [1.625, 3.358, 22.756], [4.392, 8.61, 24.519], [6.872, 3.363, 22.759], [9.597, 3.37, 22.555], [4.393, 1.611, 24.52], [6.304, 2.999, 16.691], [5.76, 5.112, 23.05], [4.35, 10.364, 22.562], [5.499, 3.074, 19.397], [8.263, 3.31, 18.845], [1.625, 6.858, 22.758], [1.95, 1.606, 24.57], [9.645, 1.614, 24.508], [8.258, 5.298, 20.504], [0.511, 5.109, 23.041], [4.264, 1.923, 15.651], [7.204, 8.613, 24.57], [1.949, 5.106, 24.571], [2.963, 0.798, 17.664], [2.836, 1.871, 20.535], [1.778, 8.775, 16.404], [4.739, 1.948, 17.718], [0.514, 8.608, 23.039], [4.346, 6.864, 22.564], [2.594, 6.083, 17.228], [10.497, 1.676, 20.859], [0.302, 5.102, 20.89], [6.695, 4.796, 19.348], [2.641, 6.457, 14.352], [8.284, 3.74, 16.818], [0.515, 1.608, 23.038], [7.205, 1.611, 24.569], [5.725, 8.491, 20.811], [10.252, 4.281, 16.469], [1.676, 1.668, 18.955], [3.855, 3.567, 20.428], [1.95, 8.61, 24.57], [4.988, 4.31, 13.975], [6.874, 6.861, 22.76], [1.627, 10.359, 22.753], [1.598, 5.174, 18.672], [6.512, 8.427, 17.468], [5.377, 6.296, 18.818], [9.643, 5.114, 24.515], [9.617, 3.519, 20.371], [9.645, 8.61, 24.51], [8.351, 6.86, 24.143], [4.345, 3.367, 22.564], [9.598, 6.863, 22.554], [7.203, 5.111, 24.573], [3.095, 3.358, 24.148], [8.351, 10.36, 24.14], [5.762, 1.611, 23.048], [9.601, 10.362, 22.554], [3.097, 10.358, 24.146], [0.233, 8.561, 20.977], [7.178, 6.93, 16.282], [0.206, 6.602, 18.726], [4.391, 6.938, 20.39], [3.097, 6.858, 24.148], [5.763, 8.612, 23.048], [9.678, 10.263, 20.383], [5.434, 5.088, 21.007], [3.362, 8.126, 19.189], [6.678, 9.438, 19.279], [10.468, 5.665, 13.675], [1.12, 1.889, 15.935], [2.422, 0.326, 15.436], [8.82, 2.095, 15.605], [5.921, 9.352, 13.898], [10.384, 8.661, 17.204], [8.161, 5.782, 13.218], [9.108, 7.501, 16.137], [2.905, 5.373, 20.2], [7.587, 5.495, 17.66], [5.86, 2.566, 14.459], [1.274, 7.673, 12.524], [2.184, 3.876, 14.516], [3.603, 5.037, 15.496], [7.399, 3.617, 12.535], [4.31, 9.478, 15.356], [5.513, 0.3, 18.41], [7.78, 4.996, 15.162], [10.007, 10.158, 15.8], [7.562, 0.034, 14.636], [3.966, 8.063, 17.21], [3.101, 3.347, 18.41], [0.282, 3.352, 14.759], [5.06, 6.687, 15.929]]}, "structure_after_r2SCAN": {"cell_angstrom": [10.5, 10.5, 30.0], "elements": "O Si O O Si Si O O O O O Si O Si O Si O O Si O O O O Si Si O Si O Si O Si O O O Si Si O O Si O O O Si O Si O Si Si Si O O O Si Si O O O Si O O O O O O O Si O O O O O O O O O Hf Hf O O O O O O O O Hf O O O O O O O Hf O O O O O O Hf Hf O O O O Hf O Hf Hf O O O Hf Hf O O O O Hf O O O Hf O Hf O O O Hf Hf Hf O Hf O Hf O Hf Hf Hf Hf O O Hf O O Ce O Ce Po Ce O O O Po O O Po O O O O O O Ce O Po O", "tags": "100000110010011000101101101111001010101110010001001100001110001000001010212211122222122112221212211112211111122111121221112122222222221111221111111111111111111111111111", "positions_angstrom": [[8.336, 9.346, 9.847], [5.124, 1.172, 6.449], [5.323, 3.706, 8.787], [8.865, 1.651, 6.152], [7.66, 2.62, 6.671], [10.136, 1.412, 7.122], [0.088, 0.176, 18.597], [3.546, 0.432, 10.724], [8.237, 4.099, 6.418], [4.528, 6.225, 8.793], [9.959, 9.476, 11.908], [8.641, 9.618, 8.279], [7.549, 8.554, 5.427], [3.361, 1.16, 12.173], [2.726, 2.632, 11.964], [0.167, 6.698, 8.813], [8.772, 8.165, 7.577], [3.753, 8.69, 9.254], [2.826, 9.951, 9.648], [9.89, 0.076, 8.001], [8.772, 3.223, 10.384], [4.836, 1.178, 12.919], [0.75, 8.021, 8.017], [0.546, 8.434, 11.267], [9.687, 0.569, 11.97], [2.434, 0.303, 8.313], [7.354, 8.429, 10.805], [8.074, 7.184, 11.565], [2.201, 3.929, 11.167], [3.327, 4.319, 10.132], [5.025, 7.752, 8.838], [9.002, 6.321, 5.609], [6.28, 2.095, 10.548], [10.246, 2.674, 8.151], [8.893, 0.698, 14.876], [6.013, 2.256, 8.984], [9.917, 1.001, 13.562], [3.163, 4.462, 7.39], [10.196, 2.67, 9.837], [1.964, 5.2, 12.088], [6.538, 9.308, 11.887], [3.552, 1.296, 6.069], [1.809, 5.321, 7.088], [2.373, 0.36, 13.174], [9.44, 5.14, 6.637], [1.423, 5.681, 8.64], [2.34, 0.419, 6.703], [1.393, 6.218, 13.191], [8.935, 7.883, 5.968], [7.305, 10.165, 7.554], [1.546, 9.325, 10.394], [8.165, 1.085, 11.81], [4.047, 4.688, 8.782], [1.264, 8.144, 6.468], [5.156, 1.198, 8.087], [0.493, 4.634, 6.367], [6.231, 7.79, 9.86], [7.633, 2.548, 11.346], [10.477, 1.291, 10.723], [9.471, 5.82, 8.114], [0.996, 1.225, 6.297], [10.416, 8.448, 5.564], [6.914, 7.513, 14.144], [2.024, 6.709, 6.221], [6.22, 2.295, 5.959], [6.49, 9.203, 6.506], [7.465, 2.416, 8.275], [5.609, 8.139, 7.362], [10.426, 7.246, 10.308], [2.268, 9.375, 6.18], [0.836, 3.651, 10.36], [5.518, 10.246, 5.772], [4.061, 5.191, 24.353], [0.282, 3.448, 18.806], [6.546, 10.44, 22.586], [8.02, 3.44, 23.973], [9.364, 6.97, 20.23], [8.32, 8.468, 19.329], [7.602, 0.399, 19.871], [1.296, 3.437, 22.587], [4.063, 8.689, 24.35], [6.543, 3.441, 22.59], [9.268, 3.449, 22.385], [4.064, 1.69, 24.35], [6.119, 3.098, 16.568], [5.431, 5.191, 22.88], [4.021, 10.442, 22.393], [5.208, 3.147, 19.246], [7.977, 3.361, 18.752], [1.296, 6.937, 22.589], [1.621, 1.685, 24.4], [9.316, 1.692, 24.339], [7.962, 5.393, 20.355], [0.182, 5.188, 22.872], [4.148, 1.907, 15.503], [6.875, 8.691, 24.401], [1.62, 5.185, 24.402], [2.848, 0.738, 17.486], [2.508, 1.941, 20.22], [1.6, 8.819, 16.249], [4.561, 2.0, 17.571], [0.185, 8.686, 22.87], [4.017, 6.942, 22.395], [2.4, 6.079, 17.021], [10.167, 1.738, 20.725], [-0.001, 5.189, 20.73], [6.406, 4.878, 19.229], [2.584, 6.428, 14.308], [8.078, 3.797, 16.766], [0.186, 1.686, 22.869], [6.876, 1.689, 24.4], [5.433, 8.542, 20.62], [10.1, 4.453, 16.514], [1.41, 1.726, 18.57], [3.528, 3.616, 20.238], [1.621, 8.688, 24.401], [4.847, 4.295, 13.842], [6.545, 6.94, 22.591], [1.298, 10.438, 22.584], [1.295, 5.203, 18.408], [6.297, 8.496, 17.284], [5.101, 6.384, 18.651], [9.314, 5.192, 24.346], [9.354, 3.582, 20.244], [9.316, 8.689, 24.341], [8.022, 6.938, 23.974], [4.016, 3.446, 22.395], [9.268, 6.941, 22.385], [6.874, 5.19, 24.403], [2.766, 3.436, 23.979], [8.022, 10.439, 23.971], [5.433, 1.69, 22.879], [9.272, 10.441, 22.385], [2.768, 10.436, 23.976], [-0.061, 8.632, 20.8], [7.018, 7.008, 16.189], [-0.02, 6.693, 18.554], [4.075, 7.003, 20.222], [2.768, 6.936, 23.979], [5.434, 8.691, 22.878], [9.433, 10.355, 20.227], [5.111, 5.167, 20.834], [3.064, 8.167, 18.986], [6.454, 9.475, 19.128], [10.414, 5.673, 13.652], [0.947, 1.985, 16.204], [2.261, 0.37, 15.339], [8.654, 2.165, 15.576], [5.768, 9.404, 13.814], [10.229, 8.685, 17.11], [8.123, 5.847, 13.199], [8.948, 7.555, 16.01], [2.602, 5.408, 19.953], [7.36, 5.558, 17.554], [5.748, 2.605, 14.338], [1.235, 7.692, 12.519], [2.097, 3.797, 14.561], [3.54, 5.015, 15.438], [7.376, 3.596, 12.544], [4.136, 9.506, 15.232], [5.372, 0.379, 18.222], [7.664, 5.018, 15.072], [9.807, 10.223, 15.758], [7.417, 0.142, 14.521], [3.746, 8.052, 17.037], [2.861, 3.397, 18.122], [0.189, 3.405, 14.898], [4.94, 6.68, 15.788]]}, "run_times": ["melt and quench of 2 cells with the learned potential PET-MAD, 64 runs (168 atoms): 2,161 to 6,933 s each on 4 vCPUs (AMD EPYC, Intel Xeon).", "r²SCAN relaxation, 127 runs (168 atoms): 713 to 6,654 s each on 16 vCPUs (AMD EPYC, Intel Xeon).", "HSE06 single point, 4 runs (168 atoms): 959 to 1,657 s each on 16 vCPUs (AMD EPYC, Intel Xeon).", "r²SCAN relaxation, with no result as it passed its time limit: 21,604 s on 16 vCPUs (Intel Xeon)."]}